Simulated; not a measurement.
{"formula": "Sr3PbCl8", "space_group": "I4/mmm", "property": "band gap", "method": {"name": "HSE06, without phonons or spin–orbit coupling, but for the values that name the coupling", "program": "dft", "known_error": "In our tests on ten halides of Tl or Pb, HSE06 without spin–orbit coupling missed the measured gap by 0.3 eV on average, either way."}, "notes": ["HSE06's band edges were sought on its k-mesh, at points where the ground state's bands lie at or near their edges, and where its own levels pointed to a narrower gap. So a place that symmetry doesn't fix is usually taken from those bands, and is only rough.", "The change that spin–orbit coupling makes to the gap is from HSE06 made self-consistent with it.", "In our tests on five halides of Tl or Pb, HSE06's gap with the coupling was 0.4 to 1.0 eV narrower than the measured one.", "Coordinates of k are in the reciprocal axes of the conventional cell."], "structure": {"cell": {"a": 6.952, "c": 13.903}, "sites": [["Sr", "2a", 0, 0, 0], ["Sr", "4d", 0, 0.5, 0.25], ["Pb", "2b", 0, 0, 0.5], ["Cl", "16m", 0.2498, 0.2498, 0.1251]], "relaxed_in": "r²SCAN+rVV10", "starting_structure": "a calculated one, made by putting other elements into a structure from the Materials Project or the Crystallography Open Database and relaxing it with the learned potential PET-OMat"}, "values": {"band_gap_eV": 5.42, "gap_type": "indirect", "valence_top_at": "zone-boundary point k = (0.5, 0.5, 0.5)", "conduction_bottom_at": "near k = (0, 0, 0.67)", "least_direct_gap_eV": 5.79, "least_direct_gap_at": "zone-boundary point k = (0, 0, 1)", "band_gap_with_spin_orbit_eV": 4.55, "least_direct_gap_with_spin_orbit_eV": 4.91}, "ground_state": {"method": "r²SCAN+rVV10", "program": "dft", "energy_above_hull_meV_per_atom": 14, "band_gap_eV": 4.76, "band_gap_with_spin_orbit_eV": 3.91, "magnetic_order": "none"}, "run_times": {"this_property": ["HSE06 single point with band energies, 2 runs (12 atoms, 16 k-points): 10 s (bands at 2 k-points) and 15 s (bands at 5 k-points) on 16 vCPUs (AMD EPYC).", "HSE06+SOC single point with band energies (12 atoms, 16 k-points, bands at 2 k-points): 75 s on 16 vCPUs (AMD EPYC).", "Together these used 27 vCPU-minutes."]}}